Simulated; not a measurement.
{"formula": "NbMoO4", "space_group": "Cmmm", "property": "dielectric response", "method": {"name": "PBEsol+U (U = 4.38 eV on Mo) perturbation theory, at 0 K, in its magnetic order", "program": "dft", "known_error": "In our tests of PBEsol on magnetic insulators, nearly all with a U, the electronic permittivity was typically 17% above the measured one (17 crystals, whose mean errors ran from 5 to 40%), and the static one typically 15% off, mostly too high, and at worst by about 43% (19, many measured at room temperature), but no tested crystal had a moment on a 4d or 5d metal."}, "notes": ["The indices and the reflectance, at normal incidence, hold well below the gap and above the vibrations, and the polarisability is by Clausius and Mossotti's relation. A single permittivity is a mean over directions, and the single index and the reflectance follow from the mean electronic permittivity. The principal indices are listed lowest first, and the birefringence is their spread.", "Tensors have x along a and y in the plane of a and b, and a Born tensor is that of the atom at its site's listed position, with a row for each direction of the field. An element's sites are numbered in the structure's order.", "The listed frequencies are harmonic, at Γ and transverse, with each degenerate set given once, and a negative one is imaginary. Stability away from Γ wasn't calculated.", "The remaining notes are on the crystal's structure and ground state.", "The gap in r²SCAN+U may be too narrow, but a U on Mo or W can also open a gap in a crystal that is really a metal.", "r²SCAN+U can choose the wrong magnetic order, or give one to a crystal that really has none."], "caution": "Some of these results are doubtful; see the notes after them.", "values": {"static_permittivity": null, "electronic_permittivity": 7.09, "ionic_permittivity": null, "refractive_index": 2.66, "principal_refractive_indices": [2.379, 2.697, 2.889], "birefringence": 0.511, "reflectance_below_the_gap": 0.206, "electronic_polarisability_Å3_per_formula_unit": 11.4, "static_permittivity_tensor": null, "electronic_permittivity_tensor": [[8.35, 0, 0], [0, 5.66, 0], [0, 0, 7.28]], "born_charges_e": [{"site": "Nb", "mean": 7.61, "tensor": [[8.85, 0, 0], [0, 4.76, 0], [0, 0, 9.22]]}, {"site": "Mo", "mean": 3.88, "tensor": [[4.14, 0, 0], [0, 3.75, 0], [0, 0, 3.74]]}, {"site": "O1", "mean": -2.85, "tensor": [[-5.37, 0, 0], [0, -0.81, 0], [0, 0, -2.37]]}, {"site": "O2", "mean": -2.9, "tensor": [[-1.12, 0, 0], [0, -3.45, 0], [0, 0, -4.11]]}], "infrared_active_frequencies_cm-1": [-134, 245, 273, 283, 304, 342, 410, 437, 522], "permittivity_that_each_adds": null, "other_optical_frequencies_cm-1": [127, 376, 441, 463, 657, 764], "highest_polar_longitudinal_frequency_cm-1": 791}, "structure": {"cell": {"a": 6.738, "b": 6.817, "c": 3.126}, "sites": [["Nb", "2a", 0, 0, 0], ["Mo", "2c", 0.5, 0, 0.5], ["O", "4g", 0.2902, 0, 0], ["O", "4j", 0, 0.187, 0.5]], "relaxed_in": "r²SCAN+U (U = 2.7 eV on Mo)", "starting_structure": "a calculated one from the Materials Project"}, "ground_state": {"method": "r²SCAN+U", "program": "dft", "energy_above_hull_meV_per_atom": 13, "magnetic_order": "antiferromagnetic"}, "notes_on_the_results": {"notes": ["Perturbation theory here doesn't take r²SCAN+U with spin, so the crystal was relaxed again in PBEsol+U, with a U of 4.38 eV on Mo. These results are for that crystal, and the structure that is given is the one from which it began. The new cell is 0.9% smaller, and its gap on the k-mesh is 0.69 eV.", "The static permittivity is too unsure to count as a result. A vibration at Γ is imaginary, at 134i cm⁻¹, so in PBEsol+U the crystal would distort, unless zero-point motion or heat holds it. The ions' response holds only at a minimum. Moving the atoms along the vibration at 134i cm⁻¹ would lower the space group to Cmm2. From the electrons and the real vibrations alone, the static permittivity would be 27.9 along a, 13.6 along b and 27.3 along c, with a mean of 22.9.", "The lowest optical vibration's kinetic energy is 60% Nb, 29% O and 10% Mo, and the highest one's 100% O.", "By site, the lowest vibration's kinetic energy is 60% Nb, 19% O1, 11% O2 and 10% Mo.", "With so narrow a gap the electronic permittivity can be far off.", "Whether it has a gap depends on its magnetic state, since it is a metal in at least one other that was tried.", "The structure's symmetry forbids piezoelectricity.", "The remaining notes are on the crystal's structure and ground state.", "The crystal lies 13 meV per atom above another structure of this formula, one from our own calculations in space group I4_1md.", "A U works against bonds between atoms of Mo or W, and favours moments in their place: in our tests with r²SCAN, it removed the pairs of MoO₂'s measured structure, and took the real La₂Mo₂O₇ from 9 to 67 meV per atom above the hull. Here such atoms have moments and lie near enough to bond, so those moments, the structure and any gap may be false, and the crystal may seem more stable than it is."]}, "run_times": {"this_property": ["PBEsol+U single point, 2 runs (12 atoms, spin-polarised): 6 s (72 k-points) and 18 s (256 k-points) on 4 vCPUs.", "PBEsol+U relaxation (12 atoms, 144 k-points, spin-polarised, 5 steps): 8 s on 16 vCPUs (AMD EPYC).", "PBEsol+U single point with band energies (12 atoms, 256 k-points, bands at 144 k-points, spin-polarised): 6 s on 16 vCPUs (AMD EPYC).", "PBEsol+U single point with band energies (12 atoms, 256 k-points, bands at 30 k-points, spin-polarised): 19 s on 4 vCPUs (AMD EPYC).", "PBEsol+U DFPT Γ-point phonons, permittivity and Born charges with their ground state (12 atoms, 150 k-points, 600-point k-mesh for the field's response in a reduced basis, spin-polarised): 3.5 min on 16 vCPUs (AMD EPYC).", "Together these used 62 vCPU-minutes."]}}